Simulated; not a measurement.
{"formula": "ZnTiO3", "space_group": "R-3", "property": "point defect", "of": {"defect": "Ti on Zn's site"}, "method": {"name": "r²SCAN supercell at one k-point, searched from several starting structures in PBEsol, relaxed in VASP, given its energies by single points in our DFT code, corrected for its size, and set against HSE06's band edges, with VASP's changes of energy in a larger supercell of 190 atoms", "program": "VASP 6.6.1 for the supercells' structures, with our DFT code for their energies, our DFT code for the band edges and the permittivity, and pydefect 0.10.1 for the correction", "known_error": "This sort of defect wasn't checked systematically, but donors' levels deeper than 0.1 eV were 0.4 eV from measured ones on average, and anion vacancies' 0.6 eV; formation energies were 0.5 eV off for Schottky and Frenkel pairs, nearly all in halides, and a like calculation of neutral oxygen vacancies was 0.8 eV off; those tests had no larger supercell. All those tests but the oxygen vacancies' had VASP's energies for the supercells, and not our DFT code's. The cells weren't relaxed again in our DFT code, which would usually change the energies only slightly. A capture's relaxation and emission peak are more sensitive to that."}, "notes": ["Charges from +2 to −2 were calculated, in a supercell of 80 atoms whose images lie 10.1 Å apart. There, at one mean-value k-point, away from Γ, VASP relaxed 24 defect structures with PBEsol, and then, with r²SCAN, the best at each charge that the defect held. A relaxation stops, often at its first step in the second functional, once it is predicted to gain under 4 meV more in the first or 8 meV in the second, and that gain is counted. One that runs out of steps may have up to 50 meV left. The size correction (after Kumagai and Oba) uses a static permittivity of 20 to 26 by axis.", "Where Ti has a partly filled d or f shell, its levels are less sure, since r²SCAN misplaces such a shell.", "Each charge's spin was chosen at a k-point that splits degenerate levels, and in PBEsol unless another came close there, so a higher one may be the true one. Only the nearest neighbours are listed, so longer bonds may be left out. In such a compound of Ti, HSE06's gap may be too wide as well as too narrow, and the levels' depths err with it. The edges' error also passes into the formation energies of charged states, and of those with a shallow or localised carrier.", "The remaining notes are on the crystal's structure and ground state.", "In a wide-gap oxide of Ti, V, Nb, Ta, Mo or W, the gap in r²SCAN is typically 0 to 15% below the measured edge of absorption, by our tests."], "caution": "Some of these results are doubtful; see the notes after them.", "structure": {"cell": {"a": 5.071, "c": 13.874}, "sites": [["Zn", "6c", 0, 0, 0.1395], ["Ti", "6c", 0, 0, 0.3542], ["O", "18f", 0.0163, 0.3702, 0.9209]], "relaxed_in": "r²SCAN", "starting_structure": "a calculated one from the Materials Project"}, "values": {"host_band_gap_eV": 4.77, "stable_charges": [2, 1, 0, -1], "further_charges_may_be_stable": true, "transition_levels": [{"charges": "+2/+1", "above_valence_band_eV": 3.6, "below_conduction_band_eV": 1.17}, {"charges": "+1/0", "above_valence_band_eV": 4.0, "below_conduction_band_eV": 0.77}, {"charges": "0/-1", "above_valence_band_eV": null, "below_conduction_band_eV": null}], "formation_energy_with_fermi_level_at_valence_band_top_eV": {"+2": -6.28, "+1": -2.68, "0": 1.32, "-1": null}, "formation_energy_with_fermi_level_in_mid_gap_eV": -1.51, "growth_for_these_energies": {"favours_the_defect": "most", "chemical_potentials_from_elements_at_0_K_eV": {"Ti": -3.5, "Zn": 0.0}, "in_equilibrium_with": ["the phases into which the crystal would decompose, in its place", "elemental Zn", "solid ZnO from the Materials Project", "solid Zn₂Ti₃O₈ from the Materials Project"]}, "opposite_growth": {"chemical_potentials_from_elements_at_0_K_eV": {"Ti": -7.85, "Zn": -2.17}, "in_equilibrium_with": ["the phases into which the crystal would decompose, in its place", "O₂ gas at 1000 K and 1 bar", "solid ZnO from the Materials Project", "solid Zn₂Ti₃O₈ from the Materials Project"], "adds_to_formation_energy_eV": 2.17}, "unpaired_electrons": {"+2": 0, "+1": 1, "0": 2, "-1": 3}, "capture_of_a_carrier": {"charge_before": 1, "captures": "hole", "zero_phonon_line_eV": 3.6, "relaxation_energy_eV": null, "mean_phonon_energy_meV": null, "huang_rhys_factor": null, "classical_barrier_to_nonradiative_capture_eV": null, "emission_peak_if_radiative_eV": null, "emission_width_at_300_K_eV": null}}, "ground_state": {"method": "r²SCAN", "program": "our DFT code", "energy_above_hull_meV_per_atom": 9, "magnetic_order": "none"}, "notes_on_the_results": {"notes": ["Aligned by the mean electrostatic potential, HSE06's valence-band top lies 0.78 eV below r²SCAN's, and its conduction-band bottom 0.54 eV above r²SCAN's, whose gap is 3.45 eV with the supercell's settings. Unless it is said below, a deep level stays put while those edges move, so its depth changes by that edge's shift.", "The formation energies and levels are from single points in our DFT code with r²SCAN, at the same k-point, on the structures that VASP relaxed: the perfect cell's and the defect's at charges of +2, +1, 0, −1 and −2. The elements' energies are our DFT code's too, as the chemical potentials are. The structures, the spins, the orbitals that decide which states count, the changes in the larger supercell and the relaxation that follows a capture are VASP's. So are r²SCAN's own gap and band edges above, and the energy by which the perfect crystal traps a carrier, which therefore compares only roughly with the energies here.", "With r²SCAN, VASP also relaxed the states that are stable or nearly so in a larger supercell, of 190 atoms whose images lie 13.6 Å apart, and corrected them likewise. That changed their energies by +0.06 eV at +2, +0.02 eV at +1, +0.02 eV at 0, +0.03 eV at −1 and +0.08 eV at −2. The results include those changes, while the structures, the relaxation that follows a capture and any other state's energy are the first cell's. Counting from the valence-band top, the first cell alone gave (+2/+1) at 3.64 eV; (+1/0) at 4.00 eV; (0/−1) at 4.19 eV; (−1/−2) at 4.31 eV. Not all of that is settled.", "It isn't clear whether one of its orbitals shifts with a band edge from r²SCAN to HSE06, which leaves its level (−1/−2) unsettled.", "At a charge of +2, it has 6 O at 1.89 to 2.11 Å, where Zn had 6 O at 2.02 to 2.23 Å. At a charge of +1, with one unpaired electron and 61% of the atoms' spin on one Ti, it has 6 O at 1.95 to 2.12 Å, where Zn had 6 O at 2.02 to 2.23 Å. At a charge of 0, with two unpaired electrons and 39% of the atoms' spin on one Ti, it has 6 O at 1.99 to 2.11 Å, where Zn had 6 O at 2.02 to 2.23 Å. At a charge of −1, with three unpaired electrons, it has 6 O at 1.99 to 2.10 Å, where Zn had 6 O at 2.02 to 2.23 Å. At a charge of −2, with two unpaired electrons, it has 6 O at 1.99 to 2.12 Å, where Zn had 6 O at 2.02 to 2.23 Å.", "These energies put the crystal 9 meV per atom above its competing phases of other formulas, which is within the functional's error, so it is taken as level with them, which narrows the chemical potentials' range or fixes them.", "At a charge of +1 the defect can capture a hole from the valence-band top, which frees 3.60 eV. The energy that the atoms then give to phonons is too sensitive to the small forces that were left on the initial structure, so it isn't given, and nor is what follows from it. Any error in HSE06's gap passes into these energies. Transitions within Ti's own d or f shells weren't calculated. The hole is taken from its band's edge, though by this method it first traps itself in this crystal, by perhaps 0.26 eV, which would lower the zero-phonon line by as much.", "At a charge of −2, but for the move of the conduction-band bottom to HSE06's, electrons are bound hardly more deeply than in the perfect crystal, if at all, and may lie on the host. So that charge isn't counted. Whether a charge more negative than −1 is stable isn't known, since that turns on an energy that this method can't give.", "These numbers aren't settled, and are only for information. With the Fermi level at the valence-band top, the formation energy came out at 5.51 eV at a charge of −1 and 9.87 eV at −2. Counted from the valence-band top, the runs put the level (0/−1) at 4.19 eV and the level (−1/−2) at 4.36 eV.", "O₂ is taken as no richer than at 1000 K and 1 bar, and all else is at 0 K. With the Fermi level less than 3.14 eV above the valence-band top its energy is below zero, so it would form until it had pushed the Fermi level back.", "The remaining notes are on the crystal's structure and ground state.", "Only estimates put some other structures of this formula higher, so one may still be lower. They rest partly on a stored DFT result in our DFT code's r²SCAN, and partly on structures that a learned potential relaxed, and DFT didn't."]}, "run_times": {"this_property": ["Our DFT code, r²SCAN single point, 7 runs: from 4 s (10 atoms, 98 k-points) to 88 s (80 atoms, 1 k-point, spin-polarised, charged cell) on 4 vCPUs, summing to 5.5 min.", "Our DFT code, HSE06 single point with band energies (10 atoms, 4×4×4 k-mesh, bands at 4 k-points): 33 s on 16 vCPUs (AMD EPYC).", "Our DFT code, r²SCAN single point with band energies (10 atoms, 6×6×6 k-mesh, bands at 4 k-points): 7 s on 4 vCPUs (AMD EPYC).", "Our DFT code, r²SCAN DFPT Γ-point phonons, permittivity and Born charges with their ground state (10 atoms, 98 k-points, further k-points of its own for the field's response): 13 s on 16 vCPUs (AMD EPYC).", "pydefect, finite-size charge corrections, 26 runs: 2 to 4 s each on 4 vCPUs, summing to 64 s.", "Its runs, timed or not, include those on the perfect crystal, and any on an element, but not those behind its hull of competing phases."]}}